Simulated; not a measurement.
{"formula": "SrZn2N2", "space_group": "P-3m1", "property": "electric field gradients and quadrupole couplings", "method": {"name": "r²SCAN", "program": "dft", "known_error": "In our tests on 74 crystals, 83 quadrupole couplings of various elements lay typically 10% from the measured ones, and within 25% four times in five, though small ones can be far off."}, "notes": ["The gradients are for atoms at rest. Vzz is the tensor's principal value of largest size. A coupling is the size of eQVzz/h, for the isotope's tabulated quadrupole moment Q (Stone, IAEA, INDC(NDS)-0833, 2021)."], "caution": "The crystal's structure or ground state is in some doubt; see the notes after the results.", "structure": {"cell": {"a": 3.528, "c": 6.224}, "sites": [["Sr", "1a", 0, 0, 0], ["Zn", "2d", "1/3", "2/3", 0.3714], ["N", "2d", "1/3", "2/3", 0.7232]], "relaxed_in": "r²SCAN", "starting_structure": "a calculated one from the Materials Project"}, "values": {"sites": {"Sr": {"Vzz_1e21_V_per_m2": -6.56, "asymmetry": 0.0, "isotope": "87Sr", "quadrupole_coupling_size_MHz": 48.4, "highest_NQR_line_MHz": 8.07}, "Zn": {"Vzz_1e21_V_per_m2": 2.47, "asymmetry": 0.0, "isotope": "67Zn", "quadrupole_coupling_size_MHz": 7.3, "highest_NQR_line_MHz": 2.19}, "N": {"Vzz_1e21_V_per_m2": -0.55, "asymmetry": 0.0, "Vzz_axis": "along c (towards a neighbouring Zn)", "isotope": "14N", "quadrupole_coupling_size_MHz": 0.271, "highest_NQR_line_MHz": 0.203}}}, "ground_state": {"method": "r²SCAN", "program": "dft", "energy_above_hull_meV_per_atom": 0, "magnetic_order": "none"}, "notes_on_the_results": {"notes": ["By Löwdin's projections, N's p orbital along the axis of Vzz holds 1.54 electrons, and the two across it 1.53 each on average. These counts move charge from anions to cations, so they compare only between sites with like neighbours, and to about 0.03 electron. In our tests an imbalance of under 0.2 electron followed the gradient poorly.", "The remaining notes are on the crystal's structure and ground state.", "Learned potentials relaxed some other structures of this formula and put them higher, and DFT didn't calculate them, so one may still be lower.", "At its size, the gap in r²SCAN is typically 20 to 40% too narrow, by our tests, and can be under half the real one."]}, "run_times": {"this_property": ["r²SCAN single point with electric field gradients (5 atoms, 648 k-points): 6 s on 4 vCPUs (AMD EPYC).", "r²SCAN single point (5 atoms, 648 k-points): 5 s on 4 vCPUs (AMD EPYC).", "Together these used 44 vCPU-seconds."]}}